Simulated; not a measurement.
{"material": "amorphous SiO₂/largely crystalline HfO₂ with an oxide layer of 75% Ge and 25% Mg", "family": "dipole layers between amorphous silica and largely crystalline hafnia", "design": {"dopant": "Mg", "codopant": "Ge", "share": 75}, "added_cations_1e14_per_cm2": {"Ge": 5.44, "Mg": 1.81}, "method": "Learned potentials made this structure. NEP89 quenched the two films, and PET-MAD relaxed them, and then, with every mass set to 25 u, melted the middle of the stack at 5000 K, held it at 3200 K for 4.5 ps, cooled it to 1400 K in 9 ps and then to 100 K, and relaxed it. r²SCAN at 500 eV (PAW, Γ point, dipole correction) then relaxed it for up to 12 steps, towards 0.12 eV/Å. Atoms tagged 0 stayed where the potentials put them, and those tagged 2 moved as one body. The undoped stacks' and crystalline oxides' values were calculated beforehand in the DFT code, with the same PAW files. A threshold shift is the vacuum step of a blank, which is the same stack with a layer of HfO₂, less this stack's.", "check_against_measurements": "This method missed its check: for six elements, differences between mean shifts were 0.32 V off, where 0.25 was allowed and predicting no change gives 0.44. That supports a large change's direction, and not its size. The other quantities are unchecked. No measured shift was compared for Ge.", "limits": "There is no silicon channel, gate metal or fixed charge, and the layer was put at the interface by hand. The potentials have no explicit long-range electrostatics. PET-MAD's energies favour large dipoles more than r²SCAN's do, so it probably exaggerates differences between layers. The slab's free faces can set its gap. The melt's height is fixed by an assumed volume for each oxide, which the added thickness mostly repeats.", "note": "This is one small glass. Its step scatters from glass to glass by 0.6 to 1.2 V, depending on the layer, so only the mean of many is a prediction. A state's shares are as the DFT code divides it among the atoms, and another division would give other shares.", "zero_of_the_shifts": "The blank only adds HfO₂ to HfO₂, which should shift nothing, yet its vacuum step lies 0.26 ± 0.05 V from that of the stack with no layer, for an unknown cause. So the zero of these shifts is unsure by about that much, and those from the blank were mostly more negative than the measured ones. This layer's mean shift is negative from the blank and positive from the stack with no layer, so the calculation doesn't show which way it moves a threshold.", "threshold_shift_of_all_cells_V": {"mean": -0.193, "standard_error": 0.07, "cells": 127, "mean_from_the_stack_with_no_layer": 0.063}, "r2SCAN": {"vacuum_step_hafnia_less_silica_eV": -1.553, "slab_gap_eV": 4.103, "highest_filled_state_shares": {"O": 0.95, "Si": 0.0, "Hf": 0.03, "Ge": 0.01, "Mg": 0.0}, "lowest_empty_state_shares": {"O": 0.57, "Si": 0.04, "Hf": 0.12, "Ge": 0.26, "Mg": 0.01}, "threshold_shift_V": -0.343, "largest_force_left_eV_per_angstrom": 0.114, "dopants": {"Ge": {"effective_coordination_number": 4.46, "oxygen_bond_angstrom": 1.802, "share_of_its_oxygens_on_Si": 0.35, "share_of_its_oxygens_on_Hf": 0.62}, "Mg": {"effective_coordination_number": 4.49, "oxygen_bond_angstrom": 1.997, "share_of_its_oxygens_on_Si": 0.38, "share_of_its_oxygens_on_Hf": 0.62}}, "Si_O_Si_bridges": 42, "oxygens_on_one_Si": 12, "O_O_bonds": 0}, "structure_from_the_learned_potentials": {"cell_angstrom": [10.5, 10.5, 29.0], "elements": "O O O O Si Si O Si Si Si Si O O Si O O O O Si O O O Si O O O Si Si O Si Si Si Si O O O O Si O O O Si O Si O O O O Si O O O O O O Si Si O Si O O O O O Si O O O O Si O O Hf O O O O O O O O O O O O O O Hf O Hf O Hf O O Hf O O O O O Hf Hf O Hf O O O O O Hf O Hf Hf Hf O Hf O Hf O Hf O O O O O O Hf Hf Hf O Hf O O O Hf Hf Hf O O O O Hf Hf O Ge Ge O O O Ge O O O Ge Ge O O O O O O Mg Ge Mg O O", "tags": "1110011010111111010010010010010001010111011110111000001101001110101001011121111211222112221122121211212122222221122212121212111222121121211211121111111111111111111111", "positions_angstrom": [[1.684, 5.434, 11.396], [6.743, 7.894, 13.168], [0.188, 4.686, 14.089], [1.158, 9.436, 7.474], [10.282, 9.322, 8.28], [9.977, 6.124, 13.814], [10.448, 8.642, 17.322], [3.871, 9.848, 6.788], [10.044, 3.18, 14.085], [7.702, 5.45, 6.74], [3.698, 0.253, 9.689], [4.388, 7.168, 11.164], [0.538, 6.906, 9.961], [7.616, 9.225, 13.439], [4.039, 8.833, 13.289], [9.487, 2.863, 12.588], [6.388, 6.367, 6.54], [0.103, 0.832, 11.588], [8.786, 3.986, 9.133], [4.925, 8.612, 6.618], [10.301, 4.382, 9.527], [4.45, 1.598, 9.11], [5.206, 7.167, 7.301], [8.281, 0.996, 10.883], [5.641, 7.363, 8.866], [8.546, 9.056, 5.7], [3.773, 8.546, 11.736], [4.771, 2.083, 7.596], [7.656, 3.997, 6.005], [1.046, 5.331, 9.871], [1.164, 9.407, 5.862], [3.706, 4.853, 8.196], [9.131, 0.048, 6.103], [4.773, 5.016, 9.448], [3.899, 6.18, 7.261], [8.039, 3.558, 10.469], [9.299, 10.493, 7.733], [8.252, 2.46, 11.618], [4.435, 1.749, 12.624], [6.102, 5.217, 14.338], [9.624, 7.906, 7.82], [9.422, 10.353, 11.134], [4.353, 9.783, 10.825], [5.924, 1.439, 13.198], [1.902, 10.449, 13.054], [0.422, 7.996, 5.454], [2.348, 0.781, 10.41], [6.522, 5.882, 11.28], [5.388, 6.355, 10.183], [3.931, 3.467, 7.364], [6.352, 2.299, 7.464], [4.395, 0.877, 6.553], [0.125, 0.099, 5.396], [2.744, 9.601, 5.603], [6.601, 10.479, 13.195], [1.655, 1.016, 11.846], [9.46, 7.758, 6.184], [8.834, 9.399, 12.336], [7.792, 2.586, 6.81], [8.871, 6.288, 5.964], [8.518, 5.736, 13.246], [6.928, 2.525, 12.54], [0.223, 7.104, 12.759], [8.246, 1.367, 5.821], [3.297, 2.538, 13.555], [8.867, 2.793, 8.022], [2.042, 2.468, 12.499], [2.251, 5.004, 8.895], [7.91, 5.144, 8.345], [1.189, 7.022, 11.479], [3.472, 9.816, 8.376], [10.049, 9.499, 9.896], [1.907, 2.569, 18.174], [0.091, 3.493, 17.62], [1.464, 9.575, 23.601], [8.489, 6.135, 19.908], [8.136, 7.78, 17.978], [3.575, 3.963, 14.225], [5.673, 6.034, 19.918], [6.707, 6.077, 23.603], [3.15, 9.632, 19.851], [2.262, 5.643, 16.626], [1.779, 7.825, 21.784], [9.522, 9.58, 23.551], [9.518, 6.084, 23.558], [7.969, 4.312, 18.198], [5.78, 0.592, 17.944], [5.559, 0.827, 23.172], [4.309, 4.334, 21.591], [8.151, 6.08, 22.082], [5.697, 9.557, 19.928], [4.361, 7.88, 19.517], [4.309, 0.827, 21.586], [7.034, 4.329, 21.788], [6.901, 6.132, 18.414], [7.033, 0.828, 21.787], [3.167, 6.232, 19.926], [4.265, 6.087, 23.549], [0.458, 9.546, 19.595], [2.347, 4.414, 18.864], [5.563, 4.329, 23.175], [4.495, 0.792, 19.528], [7.033, 7.829, 21.79], [4.366, 4.346, 19.41], [1.782, 0.827, 21.784], [9.561, 0.828, 21.597], [9.521, 2.578, 23.552], [6.708, 9.579, 23.604], [1.779, 4.331, 21.778], [2.897, 9.576, 22.068], [4.266, 9.58, 23.541], [9.834, 0.877, 19.484], [1.78, 9.641, 18.021], [0.316, 0.827, 23.178], [9.56, 4.331, 21.598], [5.558, 7.828, 23.176], [5.787, 1.988, 14.698], [0.317, 4.328, 23.179], [0.484, 2.504, 19.863], [0.314, 7.826, 23.182], [3.167, 0.724, 17.876], [1.463, 6.073, 23.602], [8.398, 9.624, 19.833], [1.464, 2.58, 23.595], [0.365, 6.189, 18.966], [3.249, 2.444, 19.899], [4.746, 1.472, 16.355], [2.899, 6.078, 22.07], [8.149, 9.579, 22.08], [4.266, 2.579, 23.54], [9.779, 4.213, 19.331], [6.707, 2.578, 23.599], [6.38, 2.775, 16.824], [8.415, 2.566, 19.909], [8.151, 2.578, 22.078], [9.657, 7.879, 19.324], [2.898, 2.58, 22.066], [5.74, 2.715, 19.437], [5.147, 5.186, 17.59], [9.561, 7.825, 21.598], [2.688, 7.805, 18.125], [3.984, 5.194, 15.809], [6.927, 9.497, 18.377], [4.308, 7.827, 21.588], [7.223, 2.612, 18.368], [3.921, 8.801, 15.043], [8.815, 3.043, 15.136], [9.987, 7.022, 15.179], [0.582, 2.086, 14.792], [1.534, 0.411, 14.7], [2.302, 9.508, 15.702], [10.412, 10.265, 15.132], [4.96, 9.984, 15.741], [9.797, 8.69, 15.654], [6.823, 6.144, 13.029], [8.388, 1.163, 17.906], [3.068, 1.466, 14.851], [3.585, 3.093, 17.004], [0.606, 0.895, 17.737], [5.702, 7.899, 18.006], [8.167, 9.108, 15.005], [9.777, 1.909, 16.469], [2.02, 6.098, 18.303], [6.972, 3.546, 15.053], [2.18, 8.282, 11.508], [4.153, 7.126, 15.391]]}, "structure_after_r2SCAN": {"cell_angstrom": [10.5, 10.5, 29.0], "elements": "O O O O Si Si O Si Si Si Si O O Si O O O O Si O O O Si O O O Si Si O Si Si Si Si O O O O Si O O O Si O Si O O O O Si O O O O O O Si Si O Si O O O O O Si O O O O Si O O Hf O O O O O O O O O O O O O O Hf O Hf O Hf O O Hf O O O O O Hf Hf O Hf O O O O O Hf O Hf Hf Hf O Hf O Hf O Hf O O O O O O Hf Hf Hf O Hf O O O Hf Hf Hf O O O O Hf Hf O Ge Ge O O O Ge O O O Ge Ge O O O O O O Mg Ge Mg O O", "tags": "1110011010111111010010010010010001010111011110111000001101001110101001011121111211222112221122121211212122222221122212121212111222121121211211121111111111111111111111", "positions_angstrom": [[1.691, 5.415, 11.403], [6.739, 7.86, 13.112], [0.203, 4.696, 13.95], [1.158, 9.436, 7.474], [10.282, 9.322, 8.28], [9.926, 6.106, 13.707], [10.294, 8.829, 17.036], [3.871, 9.848, 6.788], [10.048, 3.203, 13.851], [7.702, 5.45, 6.74], [3.659, 0.276, 9.651], [4.499, 7.245, 11.218], [0.593, 6.916, 9.961], [7.546, 9.231, 13.27], [4.161, 9.018, 13.295], [9.56, 2.921, 12.333], [6.388, 6.367, 6.54], [0.072, 0.768, 11.633], [8.786, 3.986, 9.133], [4.925, 8.612, 6.618], [10.288, 4.389, 9.564], [4.45, 1.598, 9.11], [5.206, 7.167, 7.301], [8.299, 0.986, 10.775], [5.641, 7.363, 8.866], [8.546, 9.056, 5.7], [3.819, 8.608, 11.774], [4.771, 2.083, 7.596], [7.656, 3.997, 6.005], [1.054, 5.33, 9.878], [1.164, 9.407, 5.862], [3.706, 4.853, 8.196], [9.131, 0.048, 6.103], [4.737, 5.039, 9.466], [3.899, 6.18, 7.261], [7.94, 3.544, 10.393], [9.299, 10.493, 7.733], [8.261, 2.446, 11.502], [4.467, 1.842, 12.358], [6.057, 5.222, 14.136], [9.624, 7.906, 7.82], [9.41, 10.327, 11.081], [4.288, 9.86, 10.83], [5.895, 1.396, 12.978], [2.094, 10.52, 12.816], [0.422, 7.996, 5.454], [2.229, 0.8, 10.199], [6.585, 5.882, 11.147], [5.386, 6.379, 10.166], [3.931, 3.467, 7.364], [6.352, 2.299, 7.464], [4.395, 0.877, 6.553], [0.125, 0.099, 5.396], [2.744, 9.601, 5.603], [6.523, 10.429, 12.882], [1.626, 1.044, 11.664], [9.46, 7.758, 6.184], [8.776, 9.334, 12.199], [7.792, 2.586, 6.81], [8.871, 6.288, 5.964], [8.524, 5.674, 13.039], [6.994, 2.498, 12.503], [0.227, 7.126, 12.735], [8.246, 1.367, 5.821], [3.296, 2.595, 13.266], [8.867, 2.793, 8.022], [2.014, 2.522, 12.254], [2.251, 5.004, 8.895], [7.91, 5.144, 8.345], [1.225, 7.008, 11.488], [3.472, 9.816, 8.376], [10.097, 9.487, 9.883], [1.701, 2.777, 17.854], [-0.058, 3.747, 17.26], [1.188, 9.801, 23.232], [8.227, 6.373, 19.548], [7.889, 7.947, 17.54], [3.59, 4.009, 13.93], [5.428, 6.264, 19.595], [6.431, 6.303, 23.235], [2.888, 9.847, 19.524], [2.089, 5.821, 16.241], [1.503, 8.051, 21.416], [9.246, 9.806, 23.183], [9.242, 6.31, 23.19], [7.758, 4.488, 17.851], [5.811, 1.048, 17.75], [5.283, 1.053, 22.804], [4.033, 4.56, 21.222], [7.875, 6.307, 21.713], [5.392, 9.719, 19.36], [4.122, 8.032, 19.156], [4.033, 1.054, 21.218], [6.759, 4.555, 21.42], [6.685, 6.294, 18.078], [6.758, 1.055, 21.419], [2.887, 6.436, 19.595], [3.989, 6.313, 23.181], [0.195, 9.763, 19.29], [2.118, 4.627, 18.499], [5.287, 4.555, 22.807], [4.338, 1.044, 19.213], [6.757, 8.055, 21.422], [4.12, 4.581, 19.098], [1.506, 1.053, 21.415], [9.285, 1.055, 21.229], [9.245, 2.805, 23.184], [6.432, 9.805, 23.235], [1.504, 4.557, 21.41], [2.621, 9.803, 21.699], [3.99, 9.806, 23.172], [9.545, 1.064, 19.112], [1.614, 9.854, 17.794], [0.04, 1.053, 22.81], [9.284, 4.557, 21.23], [5.283, 8.054, 22.808], [5.778, 1.807, 14.511], [0.041, 4.554, 22.811], [0.197, 2.718, 19.486], [0.038, 8.052, 22.814], [3.078, 0.931, 17.57], [1.187, 6.3, 23.234], [8.088, 9.849, 19.321], [1.188, 2.807, 23.227], [0.101, 6.392, 18.58], [2.984, 2.655, 19.56], [4.599, 1.708, 16.119], [2.624, 6.305, 21.702], [7.873, 9.805, 21.712], [3.99, 2.806, 23.172], [9.538, 4.419, 18.954], [6.432, 2.804, 23.231], [6.109, 3.11, 16.458], [8.121, 2.737, 19.572], [7.875, 2.804, 21.71], [9.369, 8.131, 18.94], [2.622, 2.806, 21.697], [5.48, 3.008, 19.126], [4.92, 5.341, 17.323], [9.286, 8.052, 21.229], [2.456, 7.986, 17.786], [3.849, 5.246, 15.555], [6.546, 9.597, 17.724], [4.032, 8.053, 21.22], [6.96, 2.775, 18.004], [3.992, 8.885, 15.036], [8.757, 3.113, 14.818], [9.728, 7.006, 15.055], [0.516, 2.044, 14.578], [1.547, 0.411, 14.434], [2.377, 9.669, 15.549], [10.506, 10.04, 14.566], [5.07, 9.971, 15.935], [9.7, 8.729, 15.375], [6.837, 6.133, 12.881], [8.294, 1.528, 17.474], [3.068, 1.548, 14.583], [3.38, 3.297, 16.662], [0.464, 1.078, 17.408], [5.43, 7.941, 17.613], [8.074, 9.288, 14.842], [9.676, 2.168, 16.233], [1.753, 6.285, 17.905], [6.895, 3.517, 14.681], [2.25, 8.227, 11.585], [4.15, 7.19, 15.216]]}, "run_times": ["melt and quench of 2 cells with the learned potential PET-MAD, 64 runs (166 atoms): 1,960 to 6,501 s each on 4 vCPUs (AMD EPYC, Intel Xeon).", "r²SCAN relaxation, 128 runs (166 atoms): 92 to 930 s each on 16 vCPUs (AMD EPYC, Intel Xeon).", "HSE06 single point, 4 runs (166 atoms): 463 to 975 s each on 16 vCPUs (AMD EPYC, Intel Xeon)."]}